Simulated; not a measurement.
{"fragment": "N(CH3)3", "formula": "C3H9N", "covered_by": "AlF*, 12 in the cell, or 11.9 a nm²", "face": "Rh(111)", "about": "Part of a network of reactions for the thermal atomic layer deposition of Rh on itself. The slab was cut from the crystal at rev-vdW-DF2's lattice (a = 3.811 Å), and is 6.6 Å thick, with its lowest 50% of atoms held. In rev-vdW-DF2's tests of this slab with Cl, CO and an adatom, a finer k-mesh than the energies' moved an energy of adsorption by up to 0.01 eV (0.6%), a wider cell (where the site was the same) by 0.04 eV (2.1%), and more held layers by 0.06 eV (3.0%), where the percentages are of those energies' mean size. The clean slab has no moment in rev-vdW-DF2, but r²SCAN+rVV10 has a magnetic state that is 3 meV an atom lower, which isn't used.", "method": "Plane-wave PAW DFT in our DFT code. rev-vdW-DF2 made the structures and vibrations, from starts that learned potentials proposed, and r²SCAN+rVV10, optB88-vdW and RPBE are single points on those structures. optB88-vdW is close kin to rev-vdW-DF2, so their agreement shows little. RPBE has no dispersion, so it binds large fragments too weakly, to the slab and to each other. A star marks what is adsorbed. Energies are electronic, with no zero-point energy unless they say so. PET-MAD ran with D3 dispersion. The slab is Rh64, with its lowest 32 atoms held, in a cell of 1.01 nm² by 27.5 Å, with a dipole correction. Its k-mesh is 2×2 shifted for structures and 3×3 shifted for energies, which are extrapolated from a Gaussian smearing of 0.2 eV. Each energy had a search for lower electronic states. rev-vdW-DF2's also tested for a magnet, and the other methods have spin only where it found one. In a bond or a structure the slab's atoms are marked (s) and the layer's (l), and z is from the slab's highest atom under the layer alone. Atoms count as bonded within 1.22 times the sum of their covalent radii plus 0.1 Å, and hollows of different stacking aren't told apart. Wavenumbers are with the slab held still, so by the reduced mass the stretch of a bond to one of its atoms is too low, by up to about half where that atom is much the lighter. The layer is held still too, so the stretch of a heavy atom's bond to one of its light atoms can be several times too low. The layer's copies are spectators, and whatever the equation names is added to them. Every structure has that same count, which stay whole on the slab but are arranged anew, and its energy is taken against the layer alone, as its own search arranged it, which needn't be the lowest way. What is added can squeeze the spectators into the rest of a small cell, which can cost more than on a wide face at this coverage. Only a metal atom that is added, bare or in a complex, may bond to spectators, and not if one of its ligands is their like. Any other bond to one counts as another species, and so as another step. Whether such a layer would form, or last at a process's temperature, isn't tested here.", "the_layer_alone_in_rev-vdW-DF2": {"copies_by_their_bonds": {"Al to 3 Rh": 12}, "contacts_of_bonding_length_between_copies": {"Al–F": 12, "Al–Al": 16}}, "known_errors": ["Against 9 binding energies of H, O and small molecules on Ru, Rh and Ir, derived from measurements, the mean absolute error was 0.33 eV (29% of the mean size) in rev-vdW-DF2, 0.49 (43%) in r²SCAN+rVV10, 0.33 (29%) in optB88-vdW and 0.29 (25%) in RPBE. In rev-vdW-DF2, all of them were too strong. RPBE's error is mostly that of NH₃ and two alkanes, which it binds too weakly or not at all. In rev-vdW-DF2, 7 differences between them of over 0.2 eV (0.61 on average) were 25% off, and 100% had the right sign. So rev-vdW-DF2 missed our pass mark (0.2 eV and 25%, with differences under 50% off and 85% right in sign). Trends between faces are barely tested. No measured case had a halogen, a precursor or a large ligand, or was on Mo or a compound.", "That check is of clean faces. Among spectators only two values were checked, water's binding among O on Ru and CO's barrier to burning among O on Rh (with 0.44 of a layer, against the measured 0.5), and the mean absolute error was 0.18 eV (20% of the mean size) in rev-vdW-DF2, 0.33 (37%) in r²SCAN+rVV10, 0.18 (21%) in optB88-vdW and 0.27 (30%) in RPBE. These are too few for a pass.", "A lower arrangement may exist. A fragment that is no step's reactant has seldom had such a start.", "Of 161 random states and tops on covered faces, a search twice as long from another seed found one lower by over 0.1 eV for 29 (18%), by 1.12 eV at most, and only a higher one for 25. It found one for 1 of the 2 that had none.", "In 14 random cases with no spin in the narrower cells, VASP's r²SCAN+rVV10 gave the saddles' heights over their two ends within 0.008 eV of this program's on average (1.0% of their mean size), and 0.04 eV at worst."], "search": "The learned potential PET-MAD relaxed 72 starts, and then 32 changes to the lowest. Some were set aside, as a spectator broke up (27 starts); a spectator rose out of contact with the slab (10 starts); it bonded to a spectator (5 starts); one of the slab's atoms left its site (2 starts). Another learned potential relaxed the lowest again. DFT relaxed 5 of the proposed structures.", "reaction": "N(CH3)3(g) → N(CH3)3*", "its_energy_eV": {"covered": {"rev-vdW-DF2": -0.38, "r²SCAN+rVV10": -0.4, "optB88-vdW": -0.56, "RPBE": 0.11, "range": "0.67 eV, 185% of their mean size (0.18 eV without RPBE)", "signs": "differ, but only by RPBE's"}, "clean": {"rev-vdW-DF2": -1.33, "r²SCAN+rVV10": -1.6, "optB88-vdW": -1.4, "RPBE": -0.1}}, "rise_from_the_clean_face_eV": {"rev-vdW-DF2": 0.95, "r²SCAN+rVV10": 1.2, "optB88-vdW": 0.85, "RPBE": 0.21, "range": "0.99 eV, 123% of their mean size (0.35 eV without RPBE)", "signs": "agree"}, "in_rev-vdW-DF2": {"bonded": "it lies clear of the slab", "bonded_on_the_clean_face": "N to 1 Rh", "bonds_to_the_slab_Å": "none, and the nearest contact is 5.50 Å", "own_bonds_Å": {"C1–N5": 1.46, "N5–C6": 1.46, "N5–C10": 1.46}, "bader_charge_e": 0.04, "bader_charges_e": {"C1": 0.34, "N5": -0.95, "C6": 0.34, "C10": 0.34}, "work_function_eV": {"the_layer_alone": 4.7, "with_it": 4.46}, "wavenumbers_cm-1": "34 45 49 73 95 120 269 288 291 376 415 419 821 1028 1028 1033 1085 1087 1170 1256 1259 1388 1390 1428 1429 1429 1436 1450 1458 1459 2810 2812 2827 2967 2968 2971 3015 3017 3018", "to_the_nearest_spectators_Å": ["H13–F(l) 2.72", "H7–F(l) 2.82", "N5–F(l) 3.07"], "structure_Å": "C1 0.00 0.00 5.78; H2 -0.87 -0.55 5.40; H3 -0.09 0.06 6.89; H4 -0.03 1.02 5.38; N5 1.23 -0.66 5.37; C6 2.39 0.08 5.83; H7 3.31 -0.42 5.49; H8 2.43 0.17 6.94; H9 2.38 1.10 5.41; C10 1.26 -2.04 5.85; H11 0.40 -2.59 5.45; H12 1.22 -2.10 6.96; H13 2.18 -2.53 5.51; F(l) 3.16 -1.81 3.08; F(l) 4.31 0.64 3.08; F(l) -0.47 -1.29 2.89"}, "notes": ["N(CH3)3* is bound differently on the clean face (N to 1 Rh), so the two faces' values are of unlike states."], "run_times": ["a search for a fragment's layers with the learned potential PET-MAD (104 atoms): 2,125 s on 16 vCPUs (AMD EPYC).", "anneals by molecular dynamics, and relaxations with a learned potential, and not DFT (88 atoms): 116 s on one shared H100.", "relaxations with a learned potential, and not DFT, 2 runs (88 to 101 atoms): 1 to 2 s each on one shared H100.", "rev-vdW-DF2 relaxation of a slab in our DFT code, 10 runs (88 to 101 atoms): 41 to 1,588 s each on 16 vCPUs (AMD EPYC, Intel Xeon).", "rev-vdW-DF2 single point on a slab in our DFT code, with a search for lower electronic states, 4 runs (88 to 101 atoms): 23 to 417 s each on 16 vCPUs (AMD EPYC).", "a search for a fragment's poses with the learned potential PET-MAD (77 atoms): 593 s on 16 vCPUs (Intel Xeon).", "a search for a fragment's poses among spectators with the learned potential PET-MAD (101 atoms): 908 s on 16 vCPUs (Intel Xeon).", "r²SCAN+rVV10 single point on a slab in our DFT code, with a search for lower electronic states, 2 runs (88 to 101 atoms): 145 to 259 s each on 16 vCPUs (AMD EPYC).", "optB88-vdW single point on a slab in our DFT code, with a search for lower electronic states, 2 runs (88 to 101 atoms): 79 to 108 s each on 16 vCPUs (AMD EPYC, Intel Xeon).", "RPBE single point on a slab in our DFT code, with a search for lower electronic states, 2 runs (88 to 101 atoms): 66 to 68 s each on 16 vCPUs (AMD EPYC).", "rev-vdW-DF2 force constants of an adsorbate by finite differences in our DFT code, 3 runs (101 atoms): 647 to 1,123 s each on 16 vCPUs (AMD EPYC, Intel Xeon)."]}